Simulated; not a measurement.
{"formula": "Ho2Ni12P7", "space_group": "P-6", "property": "electric field gradients and quadrupole couplings", "method": {"name": "r²SCAN", "program": "our DFT code", "known_error": "In our tests on 74 crystals, 83 quadrupole couplings of various elements lay typically 10% from the measured ones, and within 25% four times in five, though small ones can be far off."}, "notes": ["The gradients are for atoms at rest. Vzz is the tensor's principal value of largest size. A coupling is the size of eQVzz/h, for the isotope's tabulated quadrupole moment Q (Stone, IAEA, INDC(NDS)-0833, 2021). A site's number counts its element's sites in the structure's order.", "The gradient at Ni1, Ni2, Ni3 and Ni4 is less sure than the known error says. In our repeats of gradients over 0.3 × 10²¹ V/m² that passed our other checks, our DFT code's and VASP's sizes differed by over a quarter at 17 of 48 sites of Ni and 12 of 44 of Ir, against 4% of all others.", "In our tests on five metals of lanthanides with 4f in the core, each relaxed in both codes, our DFT code's and VASP's gradients at atoms other than the lanthanide and Pt differed by up to a quarter, and small ones and their asymmetries by more.", "Any hyperfine field from the 4f moments of Ho is left out.", "The remaining notes are on the crystal's structure and ground state.", "Ho is calculated as trivalent, with its 4f electrons held in the core, so their moment and levels are left out. Its PAW file is pslibrary's, regenerated with an added f projector that was set by agreement with VASP."], "caution": "Some of these results are doubtful; see the notes after them.", "values": {"sites": {"Ho1": {"Vzz_1e21_V_per_m2": null}, "Ho2": {"Vzz_1e21_V_per_m2": null}, "Ni1": {"Vzz_1e21_V_per_m2": 2.62, "asymmetry": 0.36, "Vzz_axis": "at right angles to c (towards a neighbouring Ni)", "isotope": "61Ni", "quadrupole_coupling_size_MHz": 10.3, "highest_NQR_line_MHz": 5.24}, "Ni2": {"Vzz_1e21_V_per_m2": 1.47, "asymmetry": 0.52, "Vzz_axis": "at right angles to c", "isotope": "61Ni", "quadrupole_coupling_size_MHz": 5.75, "highest_NQR_line_MHz": 3.0}, "Ni3": {"Vzz_1e21_V_per_m2": 2.11, "asymmetry": 0.71, "Vzz_axis": "at right angles to c", "isotope": "61Ni", "quadrupole_coupling_size_MHz": 8.27, "highest_NQR_line_MHz": 4.47}, "Ni4": {"Vzz_1e21_V_per_m2": 1.03, "asymmetry": 0.31, "Vzz_axis": "along c", "isotope": "61Ni", "quadrupole_coupling_size_MHz": 4.02, "highest_NQR_line_MHz": 2.04}, "P1": {"Vzz_1e21_V_per_m2": 3.89, "asymmetry": 0.0}, "P2": {"Vzz_1e21_V_per_m2": -2.26, "asymmetry": 0.81}, "P3": {"Vzz_1e21_V_per_m2": 1.26, "asymmetry": 0.2}}}, "structure": {"cell": {"a": 8.964, "c": 3.657}, "sites": [["Ho", "1a", 0, 0, 0], ["Ho", "1d", "1/3", "2/3", 0.5], ["Ni", "3j", 0.1002, 0.395, 0], ["Ni", "3j", 0.3924, 0.2108, 0], ["Ni", "3k", 0.0479, 0.7644, 0.5], ["Ni", "3k", 0.5457, 0.1185, 0.5], ["P", "1e", "2/3", "1/3", 0], ["P", "3j", 0.0743, 0.629, 0], ["P", "3k", 0.2622, 0.0387, 0.5]], "relaxed_in": "r²SCAN", "starting_structure": "a calculated one from the Materials Project"}, "ground_state": {"method": "r²SCAN", "program": "our DFT code", "energy_above_hull_meV_per_atom": 0, "magnetic_order_without_4f_moments": "none"}, "notes_on_the_results": {"notes": ["In 10²¹ V/m², Vzz comes out as −2.27 (asymmetry 0.00) at Ho1 and −3.56 (asymmetry 0.00) at Ho2. That isn't given as a value, since the 4f electrons are frozen as a round shell, which leaves out their own gradient.", "By Löwdin's projections, Ni1's d orbitals hold 8.90 electrons, and dxy + dx²−y² − (dxz + dyz)/2 − dz² is +0.10, with z along the axis of Vzz; Ni2's d orbitals hold 8.90 electrons, and dxy + dx²−y² − (dxz + dyz)/2 − dz² is +0.07, with z along the axis of Vzz; Ni3's d orbitals hold 8.89 electrons, and dxy + dx²−y² − (dxz + dyz)/2 − dz² is +0.06, with z along the axis of Vzz. These counts move charge from anions to cations, so they compare only between sites with like neighbours, and to about 0.03 electron. A positive imbalance makes Vzz more positive, but uneven p orbitals, which aren't counted, often outweigh it.", "At P1, P2 and P3, a coarser mesh of k-points may change the gradient by up to a quarter, or by 0.04 × 10²¹ V/m² where it is small.", "Where the asymmetry is near 1, Vzz's sign and axis say little."]}, "run_times": {"this_property": ["Our DFT code, r²SCAN single point with electric field gradients, 2 runs (21 atoms): 50 s (504 k-points) and 55 s (833 k-points) on 16 vCPUs (AMD EPYC).", "Our DFT code, r²SCAN single point (21 atoms, 504 k-points): 53 s on 16 vCPUs (AMD EPYC).", "Together these used 42 vCPU-minutes."]}}